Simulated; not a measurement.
{"formula": "Ca4Al6O12(SO4)", "space_group": "I-43m", "property": "piezoelectric response", "method": {"name": "r²SCAN, from the Berry phases and stresses of strained cells, the Born charges and the vibrations at Γ, at 0 K", "program": "dft", "known_error": "In our tests of r²SCAN on three crystals like wurtzite, d₃₃ was 2 to 20% from the measured one, and a soft crystal's coefficients, or those whose electrons' and atoms' parts largely cancel, can be much further off."}, "notes": ["The remaining notes are on the crystal's structure and ground state.", "The gap in r²SCAN is typically 20 to 30% too narrow, by our tests."], "caution": "Some of these results are doubtful; see the notes after them.", "values": {"largest_longitudinal_e_C_per_m2": null, "largest_longitudinal_d_pC_per_N": null, "largest_shear_d_pC_per_N": null, "size_of_hydrostatic_d_pC_per_N": null, "largest_longitudinal_g_mV_m_per_N": null, "largest_thickness_coupling_k2_percent": null, "largest_shear_thickness_coupling_k2_percent": null, "largest_clamped_film_e31f_C_per_m2": null, "largest_harvesting_figure_GPa": null, "e_C_per_m2": null, "d_pC_per_N": null}, "structure": {"cell": {"a": 9.083}, "sites": [["Ca", "8c", 0.1873, 0.1873, 0.1873], ["Al", "12d", 0.25, 0.5, 0], ["S", "2a", 0, 0, 0], ["O", "8c", 0.4058, 0.4058, 0.4058], ["O", "24g", 0.1463, 0.1463, 0.4289]], "relaxed_in": "r²SCAN", "starting_structure": "a calculated one from the Materials Project"}, "ground_state": {"method": "r²SCAN", "program": "dft", "energy_above_hull_meV_per_atom": 37, "magnetic_order": "none"}, "notes_on_the_results": {"notes": ["No reliable coefficients were found. A vibration at Γ is imaginary, at 103i cm⁻¹, so in r²SCAN the crystal would distort, unless zero-point motion or heat holds it. The response to a strain is given only at a minimum. That vibration's kinetic energy is 94% O. Moving the atoms along the vibration at 103i cm⁻¹ would lower the space group to I-4, R3 or Cm, or further, depending on how its components are combined.", "The remaining notes are on the crystal's structure and ground state.", "Another structure of this formula, one from the Materials Project in space group Aem2, lies 28 meV per atom below the crystal."]}, "run_times": {"this_property": ["r²SCAN DFPT Γ-point phonons, permittivity and Born charges with their ground state (27 atoms, 3×3×3 k-mesh, further k-points of its own for the field's response): 81 s on 16 vCPUs (Intel Xeon)."]}}